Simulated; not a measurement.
{"formula": "GaAsO4", "space_group": "P3_121", "property": "point defect", "of": {"defect": "Mg on Ga's site"}, "method": {"name": "r²SCAN supercell at one k-point, searched from several starting structures in PBEsol, corrected for its size, and set against HSE06's band edges", "program": "VASP 6.6.1, with our DFT code for the band edges and the permittivity, and pydefect 0.10.1 for the correction", "known_error": "Twenty-four acceptors' levels were 0.26 eV from measured ones on average, and mostly too deep; formation energies were 0.5 eV off for Schottky and Frenkel pairs, nearly all in halides, and a like calculation of neutral oxygen vacancies was 0.8 eV off."}, "notes": ["Charges from +3 to −1 were calculated, in a supercell of 72 atoms whose images lie 10.0 Å apart. There, at one mean-value k-point, away from Γ, VASP relaxed 16 defect structures with PBEsol, and then, with r²SCAN, the best at each charge that the defect held. A relaxation stops, often at its first step in the second functional, once it is predicted to gain under 4 meV more in the first or 8 meV in the second, and that gain is counted. One that runs out of steps may have up to 50 meV left. The size correction (after Kumagai and Oba) uses a static permittivity of 5.9 to 6.0 by axis.", "Each charge's spin was chosen in PBEsol, at a k-point that splits degenerate levels, so a higher one may be the true one. Only the nearest neighbours are listed, so longer bonds may be left out.", "The remaining notes are on the crystal's structure and ground state.", "The gap in r²SCAN is typically 20 to 30% too narrow, by our tests."], "caution": "Some of these results are doubtful; see the notes after them.", "structure": {"cell": {"a": 4.999, "c": 11.439}, "sites": [["Ga", "3a", 0.451, 0, "1/3"], ["As", "3b", 0.4491, 0, "5/6"], ["O", "6c", 0.0801, 0.6825, 0.2836], ["O", "6c", 0.1014, 0.7044, 0.7949]], "relaxed_in": "r²SCAN", "starting_structure": "a measured one from the Crystallography Open Database"}, "values": {"stable_charges": null, "transition_levels": null, "formation_energy_with_fermi_level_at_valence_band_top_eV": null, "formation_energy_with_fermi_level_in_mid_gap_eV": null}, "ground_state": {"method": "r²SCAN", "program": "our DFT code", "energy_above_hull_meV_per_atom": 0, "magnetic_order": "none"}, "notes_on_the_results": {"notes": ["The band edges are HSE06's, by our DFT code, 5.4 eV apart. Aligned by the mean electrostatic potential, HSE06's valence-band top lies 0.84 eV below r²SCAN's, and its conduction-band bottom 0.45 eV above r²SCAN's, whose gap is 4.11 eV with the supercell's settings. Unless it is said below, a deep level stays put while those edges move, so its depth changes by that edge's shift.", "The defect's levels aren't settled, since at a charge of +2 a run didn't finish or didn't settle.", "The study goes on without counting those runs of the defect, so none of the numbers below is settled. As the Fermi level rises through the gap, the defect's charge goes from +3 to 0, then −1. (+3/0) isn't settled: it comes out 1.41 eV above the valence-band top and 4.00 eV below the conduction-band bottom, but would move towards the trapped hole's level by as much as that one is too deep, divided by its change of charge. The crossing (+3/−1) doesn't depend on that, and lies 1.58 eV above the valence-band top. (0/−1) lies 2.10 eV above the valence-band top and 3.31 eV below the conduction-band bottom: its hole traps itself on a single O (one with 1 As and 1 Mg neighbours). That comes from the closed shell's own orbital, counted from the band edge, which avoids the self-interaction that spreads such a carrier. This level moves with that edge, so HSE06's shift is no part of its depth. A missing state could only deepen the acceptor level.", "At a charge of −1, it has 4 O at 1.92 Å, where Ga had 4 O at 1.83 Å. At a charge of +3, with two unpaired electrons and 99% of the atoms' spin on two O, it has 4 O at 1.87 to 2.15 Å, where Ga had 4 O at 1.83 Å (of which 2 O are now 2.61 to 3.18 Å away), and lies 1.9 Å off the site, and one O atom has moved 1.5 Å off its site. At a charge of 0 the defect has the trapped hole. 83% of its orbital is on one O, with 8% on another O nearby. The first O's bond to As, of 1.66 Å, lengthens by 0.10 Å, and its bond to Mg, of 1.91 Å, lengthens by 0.15 Å.", "Formation energy, not settled: 1.54 eV with the Fermi level in mid-gap (−2.08 eV at the valence-band top and −1.16 eV at the conduction-band bottom), under the conditions of growth that favour the defect most, with chemical potentials, counted from the elements at 0 K, of −5.48 eV for Mg and −3.57 eV for Ga, in equilibrium with O₂ gas at 1000 K and 1 bar and solid Mg₂As₂O₇ from the Materials Project. Where the energy is below zero, the defect would form until it had moved the Fermi level.", "At a charge of 0 the defect can capture an electron from the conduction-band bottom, which frees 3.31 eV. Its luminescence isn't settled, since its levels aren't, so these numbers are only for information. The atoms then move, by 2.7 amu^½ Å in mass-weighted distance, and give 1.34 eV to phonons, so the emission peaks at 1.97 eV. Of that relaxation, 0.34 eV is the correction for the cell's size, mostly for the ions' polarisation beyond it. The motion and its forces are only those within the cell. By the forces that set off that motion, the phonons' mean energy is 65 meV, and so the Huang–Rhys factor is 21. That makes the band 0.69 eV wide at half its height in the cold, and 0.75 eV at 300 K. The two states' parabolas cross 0.72 eV up, which is the classical barrier to capture without light. Any error in HSE06's gap passes into these energies.", "At a charge of +2 at least one starting structure didn't settle, or rearranged the whole cell, and is left out."]}, "run_times": {"this_property": ["Our DFT code, r²SCAN single point (18 atoms, 50 k-points): 8 s on 4 vCPUs (AMD EPYC 9R45).", "Our DFT code, HSE06 single point (18 atoms, 36 k-points): 29 s on 16 vCPUs (AMD EPYC).", "Our DFT code, r²SCAN single point with band energies (18 atoms, 72 k-points, bands at 4 k-points): 12 s on 4 vCPUs (Intel Xeon 6975P-C).", "Our DFT code, r²SCAN DFPT Γ-point phonons, permittivity and Born charges with their ground state (18 atoms, 50 k-points, further k-points of its own for the field's response): 1.8 min on 4 vCPUs (Intel Xeon 6975P-C).", "pydefect, finite-size charge corrections, 24 runs: 2 to 3 s each on 4 vCPUs, summing to 55 s.", "Its runs, timed or not, include those on the perfect crystal, and any on an element, but not those behind its hull of competing phases."]}}